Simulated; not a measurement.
{"formula": "Mn2PdPt3", "space_group": "Pmc2_1", "property": "magnetocrystalline anisotropy and orbital moments", "method": {"name": "r²SCAN with spin–orbit coupling, in the projected form, by second variation, summed by tetrahedra, without the spins' canting", "program": "dft", "known_error": "On 20 ferromagnetic metals in our tests, given their measured structures and orders, it had the measured easy direction for 16 and the anisotropy constant within a factor of two for 10, but another order can reverse its sign. r²SCAN has no unique form for spins that can tilt. On 60 random magnets with small cells, in the DFT code but with smearing, older PAW data and coarser k-meshes, the spin–orbit part in its multicollinear form, which we trust less, differed from the projected form's by a median of 21%, and had the other sign for 6."}, "notes": ["With so heavy an element, second variation can be a third off a self-consistent result.", "The anisotropy is for 0 K, and includes the dipolar energy. We haven't tested the orbital moments against measurements.", "The remaining notes are on the crystal's structure and ground state.", "r²SCAN can give a metal moments that are too large, or that the real one lacks, and can choose the wrong order.", "r²SCAN's large moments on Mn made several metals' volumes over 5% too large in our tests."], "structure": {"cell": {"a": 3.939, "b": 8.23, "c": 5.513}, "sites": [["Mn", "2a", 0, 0.1603, 0], ["Mn", "2b", 0.5, 0.341, 0.2743], ["Pd", "2a", 0, 0.4902, 0.0285], ["Pt", "2a", 0, 0.1715, 0.5043], ["Pt", "2b", 0.5, 0.01, 0.2476], ["Pt", "2b", 0.5, 0.33, 0.7702]], "relaxed_in": "r²SCAN", "starting_structure": "a calculated one from the Alexandria database"}, "values": {"anisotropy_constant_MJ_per_m3": 1.42, "anisotropy_energy_meV_per_magnetic_atom": 0.4, "easy_axis": "c", "hard_axis": "b", "direction_is_clear_of_the_k_point_error": true, "orbital_moments_μB": {"spins along c": {"Mn1": 0.026, "Mn2": 0.03, "Pd": 0.004, "Pt1": 0.011, "Pt2": 0.02, "Pt3": 0.003}, "spins along a": {"Mn1": 0.028, "Mn2": 0.033, "Pd": 0.007, "Pt1": 0.008, "Pt2": 0.009, "Pt3": 0.0}}}, "ground_state": {"method": "r²SCAN", "program": "dft", "energy_above_hull_meV_per_atom": 7, "magnetic_order": "ferrimagnetic"}, "notes_on_the_results": {"notes": ["In the calculated order, spins are opposed in all of the Mn1–Mn2 pairs at 2.89 Å and in none of the Mn2–Mn2 pairs at 3.80 Å. An element's sites are numbered as they come in the structure. The real crystal's pattern can be another.", "Spin–orbit coupling is added to the collinear state by second variation. In r²SCAN the spin moments within atomic spheres are Mn1 4.06, Mn2 −4.08, Pd −0.09, Pt1 0.07, Pt2 0.11, Pt3 −0.04 μB.", "The easiest direction is c. Spins along a cost 0.395 meV per magnetic atom more, and along b, the hardest, 0.828. The barrier between the first two is K = 1.42 MJ/m³, to within about 0.10 from the k-points and how they are summed.", "In meV per magnetic atom, the energy along a less that along c is made of +0.40 from spin–orbit coupling in second variation with smearing, −0.02 from removing the smearing and +0.01 from the dipolar fields between the atoms (without a sample's shape). Half the change in each element's spin–orbit energy is Mn −0.24, Pd −0.29, Pt +0.93. That splits what two elements cause together equally between them, and would add up to the first part if second order were exact.", "Orbital moments are means over a site's atoms, projected on orthogonalised (Löwdin) atomic orbitals, in second variation, and positive where parallel to the atom's spin.", "The dipolar part is summed over the spin density of the run without spin–orbit coupling. It leaves out each atom's field on itself, taking an atom to be all the points that lie nearest to it. With touching spheres as the atoms, it would be +0.010 meV per magnetic atom, in place of +0.009.", "In its projected form, r²SCAN sees the spin density only along the direction that is being tested, so a tilt of the spins away from that direction has no exchange field. Symmetry lets the spins cant when they lie along some of these directions. The projected form leaves out the energy of that canting, which can exceed the whole anisotropy, and reverse its sign.", "The finest k-mesh has 6,912 points. The directions' energies are summed on it by tetrahedra, which have no smearing but converge more slowly with the k-mesh. The density, the spin and orbital moments and the elements' shares have a Gaussian smearing of 0.1 eV. The PAW data and the cutoff, of 627 eV, are the defaults of the DFT code.", "The remaining notes are on the crystal's structure and ground state.", "Its opposed Mn moments are equal, as in an antiferromagnet, and it counts as ferrimagnetic only because no symmetry relates their sites."]}, "run_times": {"this_property": ["r²SCAN single point (12 atoms, 256 k-points, spin-polarised): 2.0 min on 8 vCPUs (Intel Xeon).", "NumPy and SciPy, dipolar sum over the spin density: 5 s on 8 vCPUs (Intel Xeon).", "r²SCAN single point with force-theorem magnetic anisotropy, continued from the converged state, 2 runs (12 atoms, 256 k-points, spin-polarised): 21 min (2,048-point k-mesh for the non-self-consistent bands) and 23 min (6,912-point k-mesh for the non-self-consistent bands) on 8 vCPUs (Intel Xeon).", "Together these used 6.1 vCPU-hours."]}}